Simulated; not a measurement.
{"property": "migration barrier of a dopant or an impurity", "host": "MgO", "host_structure": "rock-salt", "guest": "V", "defect": "interstitial V", "charge": 2, "unpaired_electrons": 3, "choice_of_charge": "A rough first look in r²SCAN tried the charges +5, +4, +3 and +2. This one was taken as the lowest of those over part of the gap. It needn't be the stable one at a given Fermi level.", "definition": "The highest point of the lowest path that was found on which the guest can travel without end in at least one direction, counted from the defect's lowest form (a form is a relaxed local minimum), at a fixed charge and spin. As for diffusion in equilibrium, the path needn't pass through that form, though a guest that starts there has to get out of it first. The guest may take a host atom's site while that atom stays beside it (within 3.3 Å for the lowest form, unless the path has a lower one, and about 4.7 Å on the way, or 0.3 Å more in the larger cell). It leaves out the energy to form the defect, and any trapping at others.", "method": "Plane-wave PAW DFT in our DFT code, on the host's r²SCAN lattice, with the supercell fixed and all atoms free. Forms were relaxed from many starts and joined by climbing-image elastic bands, in r²SCAN at 420 eV, in 128 sites with one mean-value k-point. The search then went on from its low forms and hops in 250 sites with the Γ point. In all it took 103 relaxations and 66 bands in r²SCAN. r²SCAN's barrier is from single points on the deciding structures, at 520 eV with one mean-value k-point. HSE06's adds to each of those the change from r²SCAN to HSE06 in the 128-site cell, where both relaxed the forms and the bands. HSE06 had no search of its own. The number of unpaired electrons was held, and a path on which it changes could be lower. A charged cell has a uniform background, and no correction, which would nearly cancel in a barrier. There is no zero-point, thermal, spin–orbit or added dispersion term.", "known_errors": "Against measured barriers of interstitials, r²SCAN missed 13 in covalent semiconductors, mostly silicon, by 0.11 eV on average (at worst 0.75 too low); 5 of H, Li and He in TiO₂, SnO₂ and In₂O₃ by 0.42 eV on average (at worst 1.15 too low); and 10 loosely measured ones, most in nitrides, by 0.43 eV on average (at worst 1.15 too low). HSE06 did about as well. None was of a halogen or in HfO₂, ZrO₂ or Al₂O₃, and a measured barrier can include trapping or be along a harder direction. The search can miss a lower form or path. A second one, with other random starts and twice the effort, moved 3 of 97 barriers by over 0.1 eV. VASP, on the same structures, came within 0.02 eV of 18 r²SCAN barriers of closed-shell defects in hosts with a gap, on average, and 0.11 at worst.", "doubts": ["Some of these results are doubtful; see the notes after them."], "migration_barrier_eV": {"r2SCAN": 1.33, "HSE06": 1.36}, "r2SCAN_barrier_is_for_travel": "in all three dimensions", "directions": {"about": "These are r²SCAN's as relaxed, and those by extent count from form A. Directions and planes are in the conventional cell, and stand for their equivalents, which together may span more dimensions than one path does. All but the lowest had a lighter search, and so are upper bounds.", "r2SCAN_barriers_by_extent_of_travel_eV": {"in all three dimensions": 1.33}, "if_it_never_rests_on_a_host_site": {"r2SCAN_barrier_eV": 0.39, "from_a_form_whose_r2SCAN_energy_is_eV": 0.94, "which_is": "V between the sites. Nearest to the guest are 2 O at 1.91 Å, 2 Mg at 2.23 Å and 4 O at 2.28 Å."}}, "path": {"about": "Structures and energies here are r²SCAN's as relaxed, before the final single points, and energies count from form A. A letter stands for all of a form's copies by symmetry, and a hop may be taken either way. Up to five of the lowest forms are listed, with those on the path. Other atoms than those named may lie well off their sites.", "forms": {"A": {"r2SCAN_energy_eV": 0.0, "is": "V 0.4 Å from a site of Mg, with a displaced Mg atom 2.2 Å from it. Nearest to the guest are 3 O at 2.00 Å, 1 Mg at 2.22 Å and 3 O at 2.35 Å."}, "B": {"r2SCAN_energy_eV": 0.94, "is": "V between the sites. Nearest to the guest are 2 O at 1.91 Å, 2 Mg at 2.23 Å and 4 O at 2.28 Å."}, "C": {"r2SCAN_energy_eV": 1.2, "is": "V between the sites. Nearest to the guest are 1 O at 1.74 Å and 3 O at 2.02 Å."}}, "hops": [{"hop": 1, "between": ["C", "B"], "largest_moves": "V by 0.9 Å", "r2SCAN_energies_along_it_eV": [1.2, 1.25, 1.33, 1.15, 0.94], "is_the_highest": true}], "a_sequence_of_hops_that_repeats": [1, 1], "at_the_highest_saddle": "Nearest to the guest are 4 O at 1.80 to 2.08 Å and 1 Mg at 2.22 Å.", "r2SCAN_top_of_the_lowest_path_found_that_passes_through_A_as_relaxed_eV": 1.36}, "r2SCAN_as_relaxed_by_sites_in_the_supercell_eV": {"128": 1.42, "250": 1.33, "128, for the larger cell's form and saddle": 1.42}, "structures": {"about": "The cells are the host's r²SCAN ones. The atoms are those within 4.5 Å of the guest, in Å from it, as r²SCAN relaxed them. The saddle needn't lie beside the lowest form.", "space_group": "Fm-3m (225)", "conventional_cell_ang": [[4.204, 0.0, 0.0], [0.0, 4.204, 0.0], [0.0, 0.0, 4.204]], "supercell_ang": [[0.0, 10.511, 10.511], [10.511, 0.0, 10.511], [10.511, 10.511, 0.0]], "lowest_form": ["V 0.00 0.00 0.00", "O -0.20 -0.20 -1.98", "O 1.98 -0.20 0.20", "O -0.20 1.98 0.20", "Mg -1.28 -1.28 1.28", "O -0.20 -2.34 0.20", "O -2.34 -0.20 0.20", "O -0.20 -0.20 2.34", "Mg -0.21 1.95 -1.95", "Mg 1.95 -0.21 -1.95", "Mg 1.95 1.95 0.21", "Mg -0.20 -2.33 -1.94", "Mg -2.33 -0.20 -1.94", "Mg 1.94 -2.33 0.20", "Mg -2.33 1.94 0.20", "Mg -0.20 1.94 2.33", "Mg 1.94 -0.20 2.33", "O 1.89 1.89 -1.89", "O -2.30 1.89 -1.89", "O 1.89 -2.30 -1.89", "O 1.89 1.89 2.30", "Mg -2.58 -2.58 -0.07", "Mg -2.58 0.07 2.58", "Mg 0.07 -2.58 2.58", "O -2.33 -2.33 -1.95", "O -2.33 1.95 2.33", "O 1.95 -2.33 2.33", "Mg -0.21 -0.21 -4.04", "Mg 4.04 -0.21 0.21", "Mg -0.21 4.04 0.21", "O -2.34 -2.34 2.34", "O -0.21 1.90 -4.01", "O 1.90 -0.21 -4.01", "O 4.01 -0.21 -1.90", "O -0.21 4.01 -1.90", "O 1.90 4.01 0.21", "O 4.01 1.90 0.21", "Mg -0.20 -4.46 0.20", "Mg -4.46 -0.20 0.20", "Mg -0.20 -0.20 4.46"], "highest_saddle": ["V 0.00 0.00 0.00", "O -0.59 -1.08 -1.31", "O -0.43 1.42 1.29", "O 1.47 -0.80 1.20", "O 1.45 1.17 -0.92", "Mg -0.60 -1.30 1.70", "Mg -0.62 1.71 -1.36", "Mg 1.82 -1.00 -1.19", "Mg 1.70 1.39 1.28", "O -2.41 -0.84 1.10", "Mg -2.61 -0.89 -1.05", "O -2.51 1.27 -0.99", "Mg -2.53 1.29 1.15", "Mg -0.49 -3.05 -1.03", "O -0.47 -3.08 1.15", "Mg -0.49 -0.89 -3.23", "O -0.48 1.29 -3.20", "O 1.64 -2.97 -0.98", "O -0.47 -0.85 3.46", "Mg -0.46 1.30 3.32", "Mg 1.63 -3.01 1.13", "O 1.65 -0.86 -3.14", "Mg -0.47 3.44 1.17", "O -0.47 3.52 -0.99", "Mg 1.63 1.25 -3.15", "Mg 1.65 -0.83 3.34", "O 1.65 1.28 3.29", "Mg 1.64 3.44 -0.96", "O 1.65 3.40 1.14", "O 3.74 -0.84 -0.97", "Mg 3.74 -0.84 1.15", "O -2.59 -2.99 -0.98", "O 3.71 1.25 1.13", "Mg 3.75 1.26 -0.96", "Mg -2.60 -3.03 1.10", "O -2.60 -0.85 -3.13", "Mg -2.62 1.25 -3.16", "O -2.56 1.25 3.26", "Mg -2.61 -0.82 3.35", "O -0.47 -3.01 -3.15", "O -2.56 3.38 1.13", "Mg -2.62 3.45 -0.96"]}, "notes_on_the_results": {"doubts": ["In r²SCAN a form with the displaced host atom further from the guest, or the host further rearranged, lies up to 0.2 eV below the lowest compact form. It isn't the zero here, so the barrier may be too low by that much, or the defect may break up before it travels."]}, "warnings_in_any_run_including_those_set_aside": {"cutoff_below_recommended": "The cutoff of 420 eV is below the recommended 500 eV.", "changed_orbitals": "An atom's p, d or f electrons moved to other orbitals or atoms between two SCF runs.", "changed_spin": "The magnetic moment of an atom or the cell changed by 0.2 Bohr magnetons between two SCF runs.", "neb_end_point": "The first end point is at least 0.157 eV higher than another geometry on the same side of the energy maximum, so the barrier from this end point is underestimated.", "neb_electronic_states": "The barrier may be based on energies from two different electronic states."}, "run_times": ["a first look at one charge, with several r²SCAN relaxations side by side, in our DFT code (129 atoms): 824 s on 16 vCPUs (AMD EPYC).", "a stretch of the search, which is many r²SCAN relaxations and elastic bands, in our DFT code, 7 runs (129 to 251 atoms): 605 to 8,072 s each on 16 vCPUs (AMD EPYC).", "r²SCAN single point, in our DFT code, 4 runs (129 atoms): 29 to 69 s each on 16 vCPUs (AMD EPYC).", "r²SCAN single point, at the higher cutoff and on the finer mesh, in our DFT code, 3 runs (251 atoms): 128 to 179 s each on 16 vCPUs (AMD EPYC).", "relaxations in r²SCAN and then in HSE06, in our DFT code (129 atoms): 275 s on 16 vCPUs (AMD EPYC).", "elastic bands in r²SCAN and then in HSE06, with their ends' relaxations, in our DFT code, 2 runs (129 atoms): 1,404 to 1,921 s each on 16 vCPUs (AMD EPYC).", "HSE06 single point, in our DFT code (129 atoms): 227 s on 16 vCPUs (AMD EPYC)."]}